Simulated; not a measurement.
{"formula": "LaCuSi", "space_group": "P6_3/mmc", "property": "relaxed structure and formation energy", "method": {"name": "r²SCAN", "program": "our DFT code", "known_error": "On alloys and other crystals with few anions or none in our tests, it missed measured formation enthalpies by 0.05 eV per atom and volumes by 1.5% on average."}, "notes": ["A learned potential took the relaxation's first steps, and DFT finished it. No distortion of lower symmetry was looked for, except any that an order of spins or orbitals brings, so the crystal may be unstable against one.", "The hull is built from a list of measured and predicted phases of these elements, in the same method. Most of those were relaxed by a learned potential and then loosely by DFT, which in a few left the potential's cell as it was.", "In our tests the cohesive energies of 22 transition metals missed by 0.4 eV per atom on average, and a compound carries its elements' errors in proportion.", "The states at the Fermi level are averaged over about 0.1 eV.", "The formation energy is relative to double hcp La, fcc Cu and diamond Si."], "values": {"formation_energy_eV_per_atom": -0.67, "energy_above_hull_meV_per_atom": 0, "cohesive_energy_eV_per_atom": 4.83, "band_gap_eV": 0.0, "states_at_fermi_level_per_eV_per_atom": 0.29, "unenhanced_sommerfeld_coefficient_mJ_per_K2_per_mol_of_atoms": 0.69, "density_g_per_cm3": 5.93, "volume_Å3_per_atom": 21.52, "magnetic_order": "none", "dimensions_of_bonding": 3, "is_polar": false, "nearest_neighbours_Å": {"Cu–Si": 2.43, "La–Cu": 3.21}, "neighbours": {"La": "6 Cu at 3.21 Å and 6 Si at 3.21 Å", "Cu": "3 Si at 2.43 Å and 6 La at 3.21 Å", "Si": "3 Cu at 2.43 Å and 6 La at 3.21 Å"}, "lowest_mixture_of_other_formulas": [{"formula": "La3Cu2Si4", "space_group": "C2/m", "share_of_atoms": 0.75, "formation_energy_eV_per_atom": -0.773, "structure_is_from": "Alexandria"}, {"formula": "LaCu2", "space_group": "P6/mmm", "share_of_atoms": 0.25, "formation_energy_eV_per_atom": -0.195, "structure_is_from": "the Materials Project"}], "energy_above_that_mixture_meV_per_atom": -41}, "measured": ["Measured at an unlisted temperature: a = 4.265 Å and c = 8.154 Å (Iandelli, Journal of the Less-Common Metals 90, 121, 1983; COD 1542213). The relaxed volume is 0.5% larger.", "Measured: volume 21.41 Å³/atom (diffraction)."], "structure": {"cell": {"a": 4.215, "c": 8.389}, "sites": [["La", "2a", 0, 0, 0], ["Cu", "2c", "1/3", "2/3", 0.25], ["Si", "2d", "1/3", "2/3", 0.75]], "relaxed_in": "r²SCAN", "before_relaxation": {"source": "a measured one from the Crystallography Open Database", "space_group": "P6_3/mmc", "cell": {"a": 4.265, "c": 8.154}, "sites": [["La", "2a", 0, 0, 0], ["Cu", "2c", "1/3", "2/3", 0.25], ["Si", "2d", "1/3", "2/3", 0.75]]}}, "notes_on_the_results": {"notes": ["An estimate puts this formula's other structure higher. It rests on a stored DFT result in VASP's r²SCAN, shifted by a fit to the scale of our DFT code's r²SCAN. Only the shift depends on a structure that a learned potential relaxed. The nearest is in space group P-6m2, and is estimated to lie about 10 meV per atom higher.", "The relaxed crystal is itself among the listed phases, one from the Materials Project, and the Materials Project or the COD lists a sample in its space group.", "No lower state came from starting with parallel spins.", "Its electrons could fill whole bands, but these overlap the next by at least 1.07 eV."]}, "run_times": {"relaxation_and_ground_state": ["Our DFT code, r²SCAN single point, 5 runs (6 atoms): from 6 s (81 k-points, spin-polarised) to 27 s (405 k-points, spin-polarised, light settings) on 4 vCPUs, summing to 88 s.", "Our DFT code, r²SCAN relaxation (6 atoms, 405 k-points, 5 steps): 37 s on 4 vCPUs (AMD EPYC).", "Our DFT code, r²SCAN single point with band energies (6 atoms, 500 k-points, bands at 158 k-points): 23 s on 4 vCPUs (Intel Xeon).", "Together these used 9.9 vCPU-minutes."]}}